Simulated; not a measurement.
{"formula": "Ti3Ni4Sb4", "space_group": "I-42m", "property": "band gap under pressure", "method": {"name": "r²SCAN, from cells of slightly less and more volume with the shape and atoms relaxed, at 0 K", "program": "dft", "known_error": "In our tests of r²SCAN on nine mostly stiff crystals without moments, the gap's dE/d ln V was on average 1.0 eV from the measured one and its dE/dP 7 meV per GPa, though a soft crystal's error per GPa can be many times that."}, "notes": ["The slopes leave out spin–orbit coupling, which can change them."], "caution": "Some of these results are doubtful; see the notes after them.", "values": {"gap_slope_with_pressure_meV_per_GPa": 0.9, "gap_slope_with_log_volume_eV": -0.11, "least_direct_gap_slope_with_log_volume_eV": -1.13, "hydrostatic_bulk_modulus_GPa": 125}, "structure": {"cell": {"a": 5.878, "c": 11.621}, "sites": [["Ti", "2a", 0, 0, 0], ["Ti", "4d", 0, 0.5, 0.25], ["Ni", "8i", 0.236, 0.236, 0.1295], ["Sb", "4c", 0, 0.5, 0], ["Sb", "4e", 0, 0, 0.2641]], "relaxed_in": "r²SCAN", "starting_structure": "a calculated one from the Open Quantum Materials Database"}, "ground_state": {"method": "r²SCAN", "program": "dft", "energy_above_hull_meV_per_atom": 0, "band_gap_eV": 0.72, "band_gap_with_spin_orbit_eV": 0.7, "magnetic_order": "none"}, "notes_on_the_results": {"notes": ["With 2% less and more volume (steps of 0.02 in ln V), and the shape and atoms relaxed, the pressure changes by +2.63 and −2.39 GPa, which is a bulk modulus of 125 GPa. Each 1% of volume changes a by 0.33% and c by 0.35%.", "The r²SCAN gap changes by +2 meV when squeezed and by −2 meV when stretched, so dE/d ln V is −0.11 eV and dE/dP is 0.9 meV per GPa.", "The least direct gap changes by +23 meV when squeezed and by −22 meV when stretched, so its dE/d ln V is −1.13 eV and its dE/dP is 9.0 meV per GPa.", "A slope of under 1 eV in the volume is within the method's error, so even its sign is unsure.", "The remaining notes are on the crystal's structure and ground state.", "Without spin–orbit coupling, a narrow gap in r²SCAN of a compound of Sb, Te, Hg or Tl can be too wide as well as too narrow."]}, "run_times": {"this_property": ["r²SCAN relaxation in a fixed cell, 5 runs (11 atoms, 200 k-points): from 11 s (1 step) to 19 s (3 steps) on 16 vCPUs (AMD EPYC), summing to 71 s.", "r²SCAN single point with band energies, 3 runs (11 atoms, 147 k-points, bands at 38 k-points): 30 to 32 s each on 4 vCPUs (AMD EPYC), summing to 93 s.", "Together these used 25 vCPU-minutes."]}}